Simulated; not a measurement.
{"formula": "Ga3AlO6", "space_group": "P-1", "property": "point defect", "of": {"defect": "Cl on O's site", "site": ["O", "2i", 0.2335, 0.3286, 0.3884]}, "method": {"name": "r²SCAN supercell at one k-point, searched from several starting structures in PBEsol, relaxed in VASP, given its energies by single points in our DFT code, corrected for its size, and set against HSE06's band edges", "program": "VASP 6.6.1 for the supercells' structures, with our DFT code for their energies, our DFT code for the band edges and the permittivity, and pydefect 0.10.1 for the correction", "known_error": "Twenty donors' levels were 0.15 eV from measured ones on average, but the seven deeper than 0.1 eV were 0.4 off and the worst 1.4; formation energies were 0.5 eV off for Schottky and Frenkel pairs, nearly all in halides, and a like calculation of neutral oxygen vacancies was 0.8 eV off. All those tests but the oxygen vacancies' had VASP's energies for the supercells, and not our DFT code's. The cells weren't relaxed again in our DFT code, which would usually change the energies only slightly."}, "notes": ["Charges from +1 to −1 were calculated, in a supercell of 100 atoms whose images lie 10.4 Å apart. There, at one mean-value k-point, away from Γ, VASP relaxed ten defect structures with PBEsol, and then, with r²SCAN, the best at each charge that the defect held. A relaxation stops, often at its first step in the second functional, once it is predicted to gain under 4 meV more in the first or 8 meV in the second, and that gain is counted. One that runs out of steps may have up to 50 meV left. The size correction (after Kumagai and Oba) uses a static permittivity of 9.2 to 11.9 by axis. Of three sites it is on the one that is lowest at a charge of +1, by 0.72 and 0.75 eV in PBEsol. Its other charges were started only there, and on another site its levels may differ. Of the six sites that O has, only three were calculated.", "The remaining notes are on the crystal's structure and ground state.", "The gap in r²SCAN is typically 20 to 30% too narrow, by our tests."], "caution": "Some of these results are doubtful; see the notes after them.", "values": {"host_band_gap_eV": 4.63, "stable_charges": [1, 0], "further_charges_may_be_stable": true, "transition_levels": [{"charges": "+1/0", "above_valence_band_eV": 4.59, "below_conduction_band_eV": 0.04, "kind": "shallow donor"}], "formation_energy_with_fermi_level_at_valence_band_top_eV": {"+1": -1.7, "0": 2.89}, "formation_energy_with_fermi_level_in_mid_gap_eV": 0.62, "growth_for_these_energies": {"favours_the_defect": "most", "chemical_potentials_from_elements_at_0_K_eV": {"Cl": -1.74, "O": -3.36}, "in_equilibrium_with": ["solid Al₂O₃ from the Materials Project", "solid GaO from our own calculations", "solid GaOCl from the Materials Project"]}}, "structure": {"cell": {"a": 6.001, "b": 6.244, "c": 6.498, "alpha": 71.31, "beta": 62.51, "gamma": 76.06}, "sites": [["Ga", "2i", 0.0764, 0.3186, 0.1892], ["Ga", "2i", 0.1054, 0.1787, 0.7049], ["Ga", "2i", 0.401, 0.8149, 0.2957], ["Al", "2i", 0.4206, 0.6808, 0.8207], ["O", "2i", 0.0618, 0.6551, 0.0613], ["O", "2i", 0.1294, 0.9929, 0.248], ["O", "2i", 0.2335, 0.3286, 0.3884], ["O", "2i", 0.2851, 0.6709, 0.6145], ["O", "2i", 0.3706, 0.998, 0.7633], ["O", "2i", 0.4497, 0.352, 0.9365]], "relaxed_in": "r²SCAN", "starting_structure": "an ordered model of a disordered alloy, made by putting other elements into a structure from the Materials Project or the Crystallography Open Database and relaxing it with the learned potential PET-OMat"}, "ground_state": {"method": "r²SCAN", "program": "our DFT code", "energy_above_hull_meV_per_atom": 3, "magnetic_order": "none"}, "notes_on_the_results": {"notes": ["Aligned by the mean electrostatic potential, HSE06's valence-band top lies 0.87 eV below r²SCAN's, and its conduction-band bottom 0.30 eV above r²SCAN's, whose gap is 3.46 eV with the supercell's settings. Unless it is said below, a deep level stays put while those edges move, so its depth changes by that edge's shift.", "The formation energies and levels are from single points in our DFT code with r²SCAN, at the same k-point, on the structures that VASP relaxed: the perfect cell's and the defect's at a charge of +1. The elements' energies are our DFT code's too, as the chemical potentials are. The structures, the spins, the orbitals that decide which states count and the band masses are VASP's. So are r²SCAN's own gap and band edges above.", "The level (+1/0) is shallow: no deeper state of its electron was found by a search that began in PBEsol, and a hydrogen-like model with a calculated band mass of 0.31 free-electron masses binds it by roughly 0.039 eV.", "At a charge of +1, it has 2 Ga at 2.32 to 2.37 Å, 1 Al at 2.36 Å and 1 O at 2.80 Å, where O had 2 Ga at 1.83 to 1.94 Å, 1 Al at 1.88 Å and 1 O at 2.73 Å, and lies 0.4 Å off the site.", "These energies put the crystal 3 meV per atom above its competing phases of other formulas, which is within the functional's error, so it is taken as level with them, which narrows the chemical potentials' range or fixes them.", "At a charge of −1 the extra electrons spread widely from each of the search's usual starting structures that settled in PBEsol, whose conduction band lies too low. So four distorted starting structures were relaxed again at a k-point where that band lies 1.01 eV higher. None gave a settled structure with those electrons localised in the gap. A DX centre isn't ruled out.", "Cl₂ and O₂ are taken as no richer than at 1000 K and 1 bar, and all else is at 0 K. With the Fermi level less than 1.70 eV above the valence-band top its energy is below zero, so it would form until it had pushed the Fermi level back.", "Only the nearest neighbours are listed, so longer bonds may be left out. HSE06 often makes so wide a gap too narrow, by a few tenths of an eV or, in the widest, by over 2 eV, so levels may lie further from one edge or both than is given, and one just inside the true gap may be missed. The edges' error also passes into the formation energies of charged states, and of those with a shallow or localised carrier."]}, "run_times": {"this_property": ["Our DFT code, r²SCAN single point, 3 runs: from 13 s (20 atoms, 48 k-points) to 48 s (100 atoms, 1 k-point) on 4 vCPUs, summing to 1.7 min.", "Our DFT code, HSE06 single point with band energies (20 atoms, 3×3×3 k-mesh, bands at 2 k-points): 47 s on 16 vCPUs (AMD EPYC).", "Our DFT code, r²SCAN single point with band energies (20 atoms, 100 k-points, bands at 4 k-points): 10 s on 16 vCPUs (AMD EPYC).", "Our DFT code, r²SCAN DFPT Γ-point phonons, permittivity and Born charges with their ground state (20 atoms, 48 k-points, further k-points of its own for the field's response): 53 s on 16 vCPUs (AMD EPYC).", "pydefect, finite-size charge corrections, 12 runs: 2 to 5 s each on 4 vCPUs (Intel Xeon), summing to 32 s.", "Its runs, timed or not, include those on the perfect crystal, and any on an element, but not those behind its hull of competing phases."]}}